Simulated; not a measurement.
{"title": "On bare monoclinic ZrO₂(-111), Hacnac hands one acnac to one Zr atom, while the rest of it bonds to an O atom", "sort": "barrier of a ligand's transfer to an oxide", "process": "A model of a step in thermal atomic layer etching. Materials and reagents are varied systematically, so this pair needn't be a known or workable etch.", "equation": "O* + Hacnac → O–H* + acnac*", "notation": "A star marks what is bound to the surface. Each gas is the one written molecule, though some would condense or form dimers, as those of Al and Ga do strongly. acnac is 4-iminopent-2-en-2-olate.", "surface": "bare monoclinic ZrO₂(-111). The reacting atom is one of the top Zr atoms, chosen for its low coordination. It starts with 6 O as neighbours. Only paths that hand the ligand to that atom were searched.", "series": [{"series": "On oxides, Hacnac hands one acnac to a metal atom, while the rest of it bonds to an O atom", "what_changes": "the surface", "here": "bare monoclinic ZrO₂(-111)"}, {"series": "On bare monoclinic ZrO₂(-111), HL hands one L to one Zr atom, while the rest of it bonds to an O atom", "what_changes": "the ligand L", "here": "acnac"}], "method": {"slab": "The slab was cut from the bulk crystal, with 3 trilayers, of which the lowest is held. Its back is bare and relaxed. For this record DFT relaxed all but the 36 held atoms of the slab's 108 (Zr₃₆O₇₂), in a periodic cell of 11.97 by 12.18 Å at 114° (1.33 nm²) that is 27.5 Å high.", "dft": "Plane-wave PAW DFT, with a cutoff of 540 eV (around which the plane waves fade out), the Γ point alone, Gaussian smearing of 0.02 eV and a dipole correction. Each gas is one molecule in a box, at the same cutoff. Structures were converged on r²SCAN+rVV10's own forces, to 0.03 eV/Å unless a doubt says otherwise, by our optimiser, in which a learned potential only chooses the next point. Each energy is then a single point with a search for lower electronic states, magnetic ones included. The values in HSE06-D3(BJ), rev-vdW-DF2, RPBE and ωB97M-V are such single points on r²SCAN+rVV10's structures, and not those methods' own minima or saddles. RPBE has no dispersion term, so can put a state that dispersion binds, as it does a large adsorbed molecule, far too high.", "search": "Paths were searched with the potential PET-MAD (PET-MAD-S 1.6, learned from r²SCAN without spin), with D3(BJ) added. From 16 choices of reacting atoms it relaxed 224 poses with the bonds half made, tried to climb from 32 of them to saddles, and drove the bonds from 20 other starts, and found 45 paths, repeats included. The choices were of these sorts: H goes to a bridging O of the same Zr atom; H goes to a bridging O that isn't bonded to that Zr atom. 5 of the lowest paths were then tried in DFT. The record gives one that runs downhill from the gas if there is one, and otherwise the lowest, preferring those without side reactions. Each saddle has a negative curvature in DFT, and was followed down on both sides. A lower path, or another reaction altogether, may exist. Any barrier between the gas and the path's start wasn't searched for in DFT.", "zero_point_terms": "They are harmonic, from the vibrations of 14 atoms at and around the reacting bonds, with all the others held. None is given for a value whose free molecule isn't wholly among those atoms.", "warnings": "The optimiser's points go through the program's interface for dynamics, which can warn of a trajectory's energy whenever the search jumps to an unrelated structure. A real change of electronic state at a given structure shows against its single point, and is then listed as a doubt."}, "known_errors": ["This sort of step hasn't been checked against measurements on surfaces.", "A search with twice the effort and another seed led DFT to a highest saddle or a product over 0.1 eV lower in 8 of 28 repeated cases (by up to 1.19 eV), and to another sort of outcome in 3. On bare oxides alone, it found a lower one in 4 of 7. A finer k-mesh changed 14 cases' energies by 0.003 eV on average (0.4% of their mean size), and by at most 0.01.", "Molecules and crystals passed our check of the changes between like cases, against measured or tabulated enthalpies, which include the vibrations that these energies lack. r²SCAN+rVV10's mean errors, with their shares of the enthalpies' mean size, were 0.17 eV (5%) for 19 sublimations of halides, 0.10 eV (9%) for 13 gaseous dimers and adducts, 0.31 eV (33%) for 9 gas reactions that each exchange two to four F for Cl (half of it from InF₃ alone) and 0.33 eV (35%) for 4 reactions that form gaseous acetylacetonates. In the first two groups its values mostly lie above the enthalpies. On r²SCAN+rVV10's structures the four shares were 4, 8, 50 and 52% in HSE06-D3(BJ); 11, 10, 39 and 46% in rev-vdW-DF2; 43, 42, 41 and 53% in RPBE; 4, 5, 35 and 24% in ωB97M-V.", "Energies are electronic ones, extrapolated to no smearing, with no zero-point, thermal or entropy terms and no spin–orbit coupling. They hold for this slab and coverage, and the slab's size wasn't varied for this case."], "doubts": ["Some of these results are doubtful; see the notes after them."], "reacting_bonds": {"site_and_mechanism": "H goes to a bridging O of the same Zr atom", "bonds_to_form": ["O110–Zr99", "H109–O106"], "bonds_to_break": ["H109–N116"], "bonds_free_to_break_or_stay": ["O106–Zr99"]}, "outcome": "One saddle was found on the path.", "values": [{"quantity": "barrier", "definition": "The energy of the saddle less that of the adsorbed complex. The path itself starts 0.27 eV above the latter, and no barrier between those two was calculated.", "eV": {"r²SCAN+rVV10": 0.41, "HSE06-D3(BJ)": 0.41, "rev-vdW-DF2": 0.42, "RPBE": 0.55, "ωB97M-V": 0.49}, "agreement": "The slab's 4 methods with dispersion span 0.08 eV, or 20% of r²SCAN+rVV10's value.", "zero_point_term_to_add_eV": {"r²SCAN+rVV10": -0.13}}, {"quantity": "saddle's energy from the gas", "definition": "The energy of the saddle less that of the reactants apart. It's negative where the saddle lies below the gas's level.", "eV": {"r²SCAN+rVV10": -1.68, "HSE06-D3(BJ)": -1.73, "rev-vdW-DF2": -1.38, "RPBE": 0.21, "ωB97M-V": -1.71}, "agreement": "The slab's 4 methods with dispersion agree on the sign, and span 0.35 eV, or 21% of r²SCAN+rVV10's value. RPBE, without dispersion, has the opposite sign to r²SCAN+rVV10."}, {"quantity": "reverse barrier", "definition": "The energy of the saddle less that of the path's end.", "eV": {"r²SCAN+rVV10": 0.41, "HSE06-D3(BJ)": 0.44, "rev-vdW-DF2": 0.33, "RPBE": 0.24, "ωB97M-V": 0.6}, "agreement": "The slab's 4 methods with dispersion span 0.27 eV, or 66% of r²SCAN+rVV10's value.", "zero_point_term_to_add_eV": {"r²SCAN+rVV10": -0.11}}, {"quantity": "adsorption energy", "definition": "The energy of the adsorbed complex less that of the reactants apart. It's negative where the gas binds, before it reacts. Only places near the reacting sites were searched.", "eV": {"r²SCAN+rVV10": -2.09, "HSE06-D3(BJ)": -2.14, "rev-vdW-DF2": -1.8, "RPBE": -0.34, "ωB97M-V": -2.2}, "agreement": "The slab's 4 methods with dispersion agree on the sign, and span 0.40 eV, or 19% of r²SCAN+rVV10's value. RPBE, without dispersion, has the same sign as r²SCAN+rVV10."}, {"quantity": "reaction energy", "definition": "The energy of the path's end less that of the reactants apart. It's negative where the step releases energy. The product is the minimum in which this path ends, and may not be the lowest.", "eV": {"r²SCAN+rVV10": -2.09, "HSE06-D3(BJ)": -2.16, "rev-vdW-DF2": -1.71, "RPBE": -0.03, "ωB97M-V": -2.32}, "agreement": "The slab's 4 methods with dispersion agree on the sign, and span 0.61 eV, or 29% of r²SCAN+rVV10's value."}, {"quantity": "reaction energy once the surface has settled", "definition": "The same equation's energy, with the surface after in the lowest form that a separate search found for the ligand on that atom. It was relaxed by DFT, at a cutoff of 570 eV throughout, and no path to it was calculated. This record's doubts don't cover that form. The surface's own O may have changed sites or bonds in it.", "eV": {"r²SCAN+rVV10": -2.37, "rev-vdW-DF2": -1.97, "RPBE": -0.4, "HSE06-D3(BJ)": -2.46, "ωB97M-V": -2.55}, "agreement": "The slab's 4 methods with dispersion agree on the sign, and span 0.58 eV, or 24% of r²SCAN+rVV10's value. RPBE, without dispersion, has the same sign as r²SCAN+rVV10."}], "rate_constants": {"about": "log₁₀ of rates in s⁻¹ over one saddle at one site, by harmonic transition-state theory. Each takes its method's energies, and r²SCAN+rVV10's quantum vibrations of the atoms that the zero-point terms cover, with those under 50 cm⁻¹ raised to that. The spread is that of the methods with dispersion. It isn't the whole error, since tunnelling, other paths, anharmonic motion and the other atoms' entropy are left out. None is given where a barrier is too low for the theory, or from a molecule that the method binds by under 3kT. They haven't been checked against measurements, and aren't rates of growth or etching.", "tables": [{"of": "From the adsorbed complex over the saddle. The molecule can desorb instead, so this doesn't rank gases by how readily they react.", "rates": [{"celsius": 150, "log10_per_second": {"r²SCAN+rVV10": 9.3, "HSE06-D3(BJ)": 9.3, "rev-vdW-DF2": 9.1, "RPBE": 7.6, "ωB97M-V": 8.4}, "spread_in_decades": 0.9}, {"celsius": 250, "log10_per_second": {"r²SCAN+rVV10": 10.0, "HSE06-D3(BJ)": 9.9, "rev-vdW-DF2": 9.8, "RPBE": 8.6, "ωB97M-V": 9.2}, "spread_in_decades": 0.8}, {"celsius": 350, "log10_per_second": {"r²SCAN+rVV10": 10.4, "HSE06-D3(BJ)": 10.4, "rev-vdW-DF2": 10.3, "RPBE": 9.3, "ωB97M-V": 9.8}, "spread_in_decades": 0.6}]}, {"of": "Backwards from the path's end over the saddle.", "rates": [{"celsius": 150, "log10_per_second": {"r²SCAN+rVV10": 9.1, "HSE06-D3(BJ)": 8.8, "rev-vdW-DF2": 10.1, "RPBE": 11.1, "ωB97M-V": 6.8}, "spread_in_decades": 3.3}, {"celsius": 250, "log10_per_second": {"r²SCAN+rVV10": 9.8, "HSE06-D3(BJ)": 9.5, "rev-vdW-DF2": 10.6, "RPBE": 11.5, "ωB97M-V": 8.0}, "spread_in_decades": 2.6}, {"celsius": 350, "log10_per_second": {"r²SCAN+rVV10": 10.3, "HSE06-D3(BJ)": 10.1, "rev-vdW-DF2": 11.0, "RPBE": 11.7, "ωB97M-V": 8.7}, "spread_in_decades": 2.3}]}]}, "states": {"about": "All of these are r²SCAN+rVV10's, unless a key names another method. An atom's number is its place in the cell, and a bonded neighbour is any atom within about 1.3 times the sum of the covalent radii, which at a saddle can be a mere contact. Energies count from the surface before the step, with any arriving gas far away. An imaginary wavenumber is from DFT's curvature along a direction that the optimiser's model gave, so its size is a lower limit. Stiff vibrations are the harmonic ones above 1300 cm⁻¹, of the atoms around the reacting bonds alone. A slab's gap and edges are those of the whole thin slab at its k-points, surface states and underside included, so they aren't the material's own. Where a molecule has no bound empty level, its LUMO is a state of its box. The dipole is the whole cell's, and is positive where its positive end is on top.", "in_order": [{"state": "the surface before the step", "is": "a minimum", "lengths_Å": {"O106–Zr99": 1.98}, "bonded_neighbours_Å": {"Zr99": "O106 1.98, O75 2.00, O96 2.13, O78 2.26, O105 2.27, O102 2.28", "O106": "Zr82 1.98, Zr99 1.98"}, "bader_charges_e": {"Zr99": 2.65, "O106": -1.21}, "gap_eV": {"r²SCAN+rVV10": 4.17, "HSE06-D3(BJ)": 5.26}, "band_edges_from_the_vacuum_eV": {"r²SCAN+rVV10": {"highest_filled": -6.88, "lowest_empty": -2.71}, "HSE06-D3(BJ)": {"highest_filled": -7.57, "lowest_empty": -2.31}}, "dipole_e_Å": 0.0}, {"state": "the arriving gas", "is": "a molecule of C₅H₉NO", "lengths_Å": {"H109–N116": 1.02}, "stiff_vibrations_per_cm": [1363, 1412, 1581, 1624, 3352, 3684], "bonded_neighbours_Å": {"H109": "N116 1.02", "O110": "C111 1.24", "N116": "H124 1.00, H109 1.02, C114 1.34"}, "bader_charges_e": {"H109": 0.51, "O110": -1.21, "N116": -1.27}, "homo_lumo_gap_eV": {"r²SCAN+rVV10": 3.9, "HSE06-D3(BJ)": 4.72}}, {"state": "the adsorbed complex", "is": "a minimum off the path, the lowest that was found with the gas whole, which may lie at another site", "energy_eV": -2.09, "lengths_Å": {"H109–N116": 1.02, "O110–Zr89": 2.24, "N116–Zr91": 2.58}, "stiff_vibrations_per_cm": [1330, 1389, 1533, 1605, 3407, 3516], "bonded_neighbours_Å": {"Zr89": "O94 2.09, O78 2.11, O80 2.13, O102 2.17, O87 2.18, O68 2.23, O110 2.24", "Zr91": "O70 2.03, O87 2.09, O103 2.10, O94 2.12, O79 2.21, O101 2.40, N116 2.58", "H109": "N116 1.02", "O110": "C111 1.27, Zr89 2.24", "N116": "H109 1.02, H124 1.02, C114 1.35, Zr91 2.58"}, "bader_charges_e": {"Zr89": 2.69, "Zr91": 2.64, "H109": 0.49, "O110": -1.28, "N116": -1.3, "sum over the atoms from the gas": 0.08}, "gap_eV": {"r²SCAN+rVV10": 3.13, "HSE06-D3(BJ)": 4.17}, "dipole_e_Å": 0.8, "other_bonds_since_the_reactants": "Zr89–O110 and Zr91–N116 formed"}, {"state": "the path's start", "is": "a minimum", "energy_eV": -1.82, "lengths_Å": {"O110–Zr99": 2.28, "H109–O106": 1.88, "H109–N116": 1.04, "O106–Zr99": 2.02}, "other_bonds_since_the_reactants": "Zr88–N116 formed"}, {"state": "the saddle", "is": "a saddle", "energy_eV": -1.68, "lengths_Å": {"O110–Zr99": 2.2, "H109–O106": 1.27, "H109–N116": 1.25, "O106–Zr99": 2.1}, "angles_deg": {"O106–Zr99–O110": 75, "N116–H109–O106": 170, "Zr99–O106–H109": 102}, "imaginary_wavenumber_per_cm": 921, "stiff_vibrations_per_cm": [1398, 1468, 1544, 1618, 3472], "bonded_neighbours_Å": {"Zr99": "O96 2.08, O75 2.10, O106 2.10, O110 2.20, O78 2.25, O105 2.28, O102 2.29", "O106": "Zr82 2.02, Zr99 2.10", "H109": "N116 1.25", "O110": "C111 1.26, Zr99 2.20", "N116": "H124 1.02, H109 1.25, C114 1.34, Zr88 2.62"}, "bader_charges_e": {"Zr99": 2.71, "O106": -1.27, "H109": 0.59, "O110": -1.26, "N116": -1.31, "sum over the atoms from the gas": 0.02}, "gap_eV": {"r²SCAN+rVV10": 3.68, "HSE06-D3(BJ)": 4.5}, "dipole_e_Å": 0.5, "other_bonds_since_the_reactants": "Zr88–N116 formed"}, {"state": "the path's end", "is": "a minimum", "energy_eV": -2.09, "lengths_Å": {"O110–Zr99": 2.23, "H109–O106": 0.96, "H109–N116": 2.69, "O106–Zr99": 2.18}, "stiff_vibrations_per_cm": [1381, 1433, 1534, 3448, 3778], "bonded_neighbours_Å": {"Zr99": "O96 2.05, O75 2.09, O106 2.18, O78 2.21, O105 2.21, O110 2.23, O102 2.31", "O106": "H109 0.96, Zr82 2.11, Zr99 2.18", "H109": "O106 0.96", "O110": "C111 1.27, Zr99 2.23", "N116": "H124 1.02, C114 1.32, Zr88 2.31"}, "bader_charges_e": {"Zr99": 2.71, "O106": -1.28, "H109": 0.61, "O110": -1.27, "N116": -1.31, "sum over the atoms from the gas": -0.05}, "gap_eV": {"r²SCAN+rVV10": 3.82, "HSE06-D3(BJ)": 4.65}, "dipole_e_Å": 0.51, "other_bonds_since_the_reactants": "Zr88–N116 and Zr93–C113 formed"}]}, "structures": {"about": "Positions in Å of the reacting groups and the atoms that hold them, with the vacuum along +z. The minima and saddles are r²SCAN+rVV10's. The slab is periodic in its plane, so two bonded atoms may be printed a cell apart.", "the path's start": "O75 -0.31 2.64 12.36; O78 -3.07 3.62 12.68; Zr82 1.44 1.81 13.34; Zr88 2.01 5.74 13.41; Zr93 -1.16 6.99 13.63; O96 0.01 5.19 13.63; Zr99 -1.19 3.53 14.02; O102 -2.42 1.61 14.30; O105 -2.40 5.49 14.29; O106 0.49 2.72 14.80; H109 0.98 4.23 15.81; O110 -1.25 4.13 16.22; C111 -1.47 5.27 16.71; C112 -2.79 5.53 17.37; C113 -0.51 6.33 16.69; C114 0.85 6.21 16.49; C115 1.73 7.37 16.85; N116 1.48 5.12 16.00; H117 -2.74 6.31 18.12; H118 -3.50 5.83 16.59; H119 -3.16 4.60 17.81; H120 -0.84 7.28 17.09; H121 2.75 7.23 16.47; H122 1.33 8.29 16.44; H123 1.78 7.47 17.94; H124 2.48 5.05 16.15", "the saddle": "O75 -0.32 2.59 12.38; O78 -3.06 3.61 12.68; Zr82 1.46 1.79 13.32; Zr88 2.00 5.73 13.42; Zr93 -1.16 6.99 13.63; O96 -0.01 5.17 13.57; Zr99 -1.24 3.55 14.00; O102 -2.41 1.61 14.29; O105 -2.40 5.49 14.27; O106 0.55 2.80 14.81; H109 1.00 3.81 15.43; O110 -1.35 4.02 16.14; C111 -1.44 5.15 16.69; C112 -2.72 5.48 17.39; C113 -0.41 6.12 16.68; C114 0.96 5.92 16.45; C115 1.88 7.01 16.93; N116 1.52 4.86 15.85; H117 -2.64 6.33 18.06; H118 -3.48 5.70 16.63; H119 -3.05 4.60 17.94; H120 -0.64 7.06 17.18; H121 2.91 6.84 16.61; H122 1.55 7.98 16.53; H123 1.85 7.07 18.01; H124 2.53 4.82 15.99", "the path's end": "O75 -0.28 2.63 12.40; O78 -3.04 3.60 12.67; Zr82 1.53 1.76 13.24; Zr88 2.00 5.73 13.49; Zr93 -1.15 7.01 13.65; O96 0.01 5.17 13.59; Zr99 -1.25 3.60 13.97; O102 -2.41 1.63 14.31; O105 -2.41 5.47 14.24; O106 0.50 2.64 14.85; H109 0.83 3.19 15.57; O110 -1.02 4.26 16.09; C111 -1.33 5.43 16.46; C112 -2.66 5.62 17.12; C113 -0.48 6.57 16.38; C114 0.95 6.57 16.40; C115 1.55 7.70 17.18; N116 1.74 5.72 15.79; H117 -3.08 6.61 16.92; H118 -3.36 4.86 16.79; H119 -2.53 5.53 18.20; H120 -0.91 7.45 16.84; H121 2.63 7.59 17.28; H122 1.35 8.63 16.63; H123 1.10 7.80 18.17; H124 2.70 5.83 16.10"}, "notes_on_the_results": {"doubts": ["In the adsorbed complex, from which the barrier counts, the gas is bonded to Zr89 and Zr91 and not to the reacting site. In r²SCAN+rVV10 0.27 eV of that value is its move from there to the path's start."]}, "run_times": ["search for a molecule's low forms with the learned potential OrbMol-v2 (16 atoms): 68 s on 8 vCPUs (Intel Xeon).", "search for the step's paths with the learned potential PET-MAD and D3(BJ) (124 atoms): 4,392 s on 16 vCPUs (AMD EPYC).", "r²SCAN+rVV10 relaxation, with the learned potential PET-MAD choosing the steps, 9 runs (108 to 124 atoms): 32 to 620 s each on 16 vCPUs (AMD EPYC, Intel Xeon).", "r²SCAN+rVV10 single point, with a search for lower electronic states, 12 runs (108 to 124 atoms): 66 to 318 s each on 16 vCPUs (AMD EPYC, AMD EPYC 9755, Intel Xeon).", "r²SCAN+rVV10 relaxation of a molecule in the DFT code, with the learned potential PET-MAD choosing the steps (16 atoms): 58 s on 8 vCPUs (AMD EPYC).", "r²SCAN+rVV10 single point of a molecule in the DFT code, with a search for lower electronic states, 2 runs (16 atoms): 53 to 67 s each on 8 vCPUs (AMD EPYC).", "r²SCAN+rVV10 search for saddles and their ends in the DFT code, with the learned potential PET-MAD choosing the steps (124 atoms): 1,058 s on 16 vCPUs (AMD EPYC).", "rev-vdW-DF2 single point of a molecule in the DFT code, with a search for lower electronic states, 2 runs (16 atoms): 33 to 46 s each on 8 vCPUs (AMD EPYC).", "RPBE single point of a molecule in the DFT code, with a search for lower electronic states, 2 runs (16 atoms): 18 to 22 s each on 8 vCPUs (AMD EPYC, Intel Xeon).", "HSE06-D3(BJ) single point of a molecule in the DFT code, with a search for lower electronic states (16 atoms): 154 s on 8 vCPUs (Intel Xeon).", "ωB97M-V single point of a molecule in the DFT code, with a search for lower electronic states (16 atoms): 369 s on 8 vCPUs (Intel Xeon).", "rev-vdW-DF2 single point, with a search for lower electronic states, 3 runs (108 to 124 atoms): 32 to 77 s each on 16 vCPUs (AMD EPYC, Intel Xeon).", "RPBE single point, with a search for lower electronic states, 3 runs (108 to 124 atoms): 24 to 58 s each on 16 vCPUs (AMD EPYC, Intel Xeon).", "HSE06-D3(BJ) single point, with a search for lower electronic states, 2 runs (108 atoms): 17 to 20 s each on one H200.", "ωB97M-V single point, with a search for lower electronic states, 2 runs (108 atoms): 36 s each on one H200.", "rev-vdW-DF2 single points on 3 structures in the DFT code, with a search for lower electronic states (124 atoms): 1,349 s on 16 vCPUs (Intel Xeon).", "RPBE single points on 3 structures in the DFT code, with a search for lower electronic states (124 atoms): 575 s on 16 vCPUs (Intel Xeon).", "HSE06-D3(BJ) single points on 3 structures in the DFT code, with a search for lower electronic states (124 atoms): 71 s on one H100.", "ωB97M-V single points on 3 structures in the DFT code, with a search for lower electronic states (124 atoms): 127 s on one H100.", "r²SCAN+rVV10 force constants by finite differences in the DFT code, 4 runs (108 to 124 atoms): 312 to 1,634 s each on 16 vCPUs (AMD EPYC, AMD EPYC 9755, Intel Xeon).", "r²SCAN+rVV10 force constants by finite differences in the DFT code (16 atoms): 285 s on 8 vCPUs (AMD EPYC).", "search for low forms with the learned potential PET-MAD and D3(BJ), 3 runs (111 to 124 atoms): 1,016 to 2,407 s each on 16 vCPUs (Intel Xeon).", "search for low forms with the learned potential PET-MAD and D3(BJ), 2 runs (108 to 111 atoms): 1,792 to 2,085 s each on 32 vCPUs (AMD EPYC, Intel Xeon).", "HSE06-D3(BJ) single point, with a search for lower electronic states (124 atoms): 683 s on 16 vCPUs (Intel Xeon).", "ωB97M-V single point, with a search for lower electronic states (124 atoms): 3,094 s on 16 vCPUs (Intel Xeon).", "r²SCAN+rVV10 relaxation of a molecule in the DFT code, with the learned potential OrbMol-v2 choosing the steps (16 atoms): 30 s on 16 vCPUs (AMD EPYC).", "HSE06-D3(BJ) single point of a molecule in the DFT code, with a search for lower electronic states (16 atoms): 19 s on one H200.", "ωB97M-V single point of a molecule in the DFT code, with a search for lower electronic states (16 atoms): 20 s on one H200."]}